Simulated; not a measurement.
{"material": "amorphous SiO₂/largely crystalline HfO₂ with an oxide layer of 75% La and 25% Sn", "family": "dipole layers between amorphous silica and largely crystalline hafnia", "design": {"dopant": "Sn", "codopant": "La", "share": 75}, "added_cations_1e14_per_cm2": {"La": 5.44, "Sn": 1.81}, "method": "Learned potentials made this structure. NEP89 quenched the two films, and PET-MAD relaxed them, and then, with every mass set to 25 u, melted the middle of the stack at 5000 K, held it at 3200 K for 4.5 ps, cooled it to 1400 K in 9 ps and then to 100 K, and relaxed it. r²SCAN at 500 eV (PAW, Γ point, dipole correction) then relaxed it for up to 12 steps, towards 0.12 eV/Å. Atoms tagged 0 stayed where the potentials put them, and those tagged 2 moved as one body. The undoped stacks' and crystalline oxides' values were calculated beforehand in the DFT code, with the same PAW files. A threshold shift is the vacuum step of a blank, which is the same stack with a layer of HfO₂, less this stack's.", "check_against_measurements": "This method missed its check: for six elements, differences between mean shifts were 0.32 V off, where 0.25 was allowed and predicting no change gives 0.44. That supports a large change's direction, and not its size. The other quantities are unchecked. No measured shift was compared for Sn.", "limits": "There is no silicon channel, gate metal or fixed charge, and the layer was put at the interface by hand. The potentials have no explicit long-range electrostatics. PET-MAD's energies favour large dipoles more than r²SCAN's do, so it probably exaggerates differences between layers. The slab's free faces can set its gap. The melt's height is fixed by an assumed volume for each oxide, which the added thickness mostly repeats.", "note": "This is one small glass. Its step scatters from glass to glass by 0.6 to 1.2 V, depending on the layer, so only the mean of many is a prediction. A state's shares are as the DFT code divides it among the atoms, and another division would give other shares.", "zero_of_the_shifts": "The blank only adds HfO₂ to HfO₂, which should shift nothing, yet its vacuum step lies 0.26 ± 0.05 V from that of the stack with no layer, for an unknown cause. So the zero of these shifts is unsure by about that much, and those from the blank were mostly more negative than the measured ones.", "threshold_shift_of_all_cells_V": {"mean": -0.511, "standard_error": 0.065, "cells": 123, "mean_from_the_stack_with_no_layer": -0.237}, "r2SCAN": {"vacuum_step_hafnia_less_silica_eV": -1.381, "slab_gap_eV": 3.01, "highest_filled_state_shares": {"O": 0.95, "Si": 0.0, "Hf": 0.04, "La": 0.01, "Sn": 0.0}, "lowest_empty_state_shares": {"O": 0.57, "Si": 0.06, "Hf": 0.03, "La": 0.02, "Sn": 0.32}, "threshold_shift_V": 0.355, "largest_force_left_eV_per_angstrom": 1.179, "dopants": {"La": {"effective_coordination_number": 5.37, "oxygen_bond_angstrom": 2.419, "share_of_its_oxygens_on_Si": 0.44, "share_of_its_oxygens_on_Hf": 0.59}, "Sn": {"effective_coordination_number": 4.71, "oxygen_bond_angstrom": 2.043, "share_of_its_oxygens_on_Si": 0.9, "share_of_its_oxygens_on_Hf": 0.2}}, "Si_O_Si_bridges": 38, "oxygens_on_one_Si": 20, "O_O_bonds": 0}, "structure_from_the_learned_potentials": {"cell_angstrom": [10.5, 10.5, 29.0], "elements": "O Si O Si O O O O O O Si O Si O O O O Si O Si O O O Si O O Si O O O O Si Si Si O O Si O Si O O O O O O O Si Si Si O Si O Si Si O Si O O O O Si O Si Si O O O O O O Si O O Hf O O O O O O O Hf O O Hf O O Hf Hf Hf Hf O O O O O Hf O O O O O Hf O Hf Hf Hf O Hf O Hf Hf O O O Hf O Hf Hf O O O O Hf O O O O O O Hf O O Hf O O Hf O O Hf Hf O O O O O O La Sn Sn La O O O La O O O O La La La O O O", "tags": "100011000101101101011011100110011111000111001110001001111000010000000100112112122211122211122211212112212121122112112112212212222112221121122211111111111111111111111", "positions_angstrom": [[8.686, 1.572, 11.099], [8.499, 0.38, 6.387], [6.005, 5.307, 7.98], [9.253, 5.872, 6.922], [8.796, 9.805, 12.963], [7.187, 3.518, 9.598], [2.183, 1.842, 8.168], [8.112, 10.235, 7.83], [0.698, 2.908, 6.248], [6.389, 9.056, 9.512], [9.8, 2.844, 7.095], [10.402, 6.149, 10.262], [0.983, 2.138, 9.277], [5.594, 0.103, 7.361], [1.108, 3.718, 9.662], [3.195, 1.839, 14.936], [1.512, 9.627, 7.837], [6.431, 7.904, 10.705], [10.091, 1.973, 8.431], [9.252, 7.234, 9.802], [4.705, 3.987, 10.082], [7.318, 10.379, 5.375], [4.371, 10.5, 16.603], [4.887, 3.535, 11.662], [6.805, 8.354, 12.246], [7.854, 5.862, 6.09], [1.434, 7.113, 6.073], [2.35, 1.385, 17.514], [2.824, 8.396, 9.786], [1.994, 0.681, 5.808], [9.397, 4.352, 7.461], [1.178, 5.125, 10.498], [0.533, 10.264, 14.606], [3.031, 0.786, 16.151], [1.109, 4.688, 12.048], [4.937, 7.22, 10.766], [5.011, 2.874, 6.172], [5.503, 6.865, 5.872], [4.252, 7.87, 5.88], [7.712, 6.947, 10.316], [2.604, 5.851, 10.17], [0.796, 0.196, 13.019], [9.069, 6.907, 8.186], [4.816, 9.271, 5.164], [9.709, 8.762, 10.251], [3.667, 2.583, 12.118], [7.303, 2.16, 10.519], [2.5, 8.381, 8.228], [2.096, 2.129, 6.564], [8.59, 2.023, 6.365], [3.269, 7.21, 10.86], [5.71, 4.23, 5.591], [5.738, 3.947, 8.856], [6.499, 3.534, 17.196], [9.159, 7.111, 13.005], [8.153, 8.321, 13.273], [6.745, 9.323, 17.317], [1.685, 7.072, 7.693], [0.053, 6.23, 5.954], [9.991, 10.393, 6.081], [1.025, 9.971, 6.307], [6.56, 1.05, 9.614], [6.66, 10.376, 8.543], [6.28, 5.552, 6.379], [3.852, 8.416, 7.347], [5.303, 1.534, 5.29], [3.381, 3.003, 6.138], [5.571, 2.79, 7.717], [1.128, 8.597, 5.478], [6.584, 0.228, 14.955], [5.718, 0.02, 5.738], [2.946, 6.941, 5.387], [1.317, 5.568, 20.232], [9.809, 2.611, 19.868], [6.366, 9.427, 22.016], [5.133, 4.676, 12.744], [1.011, 0.176, 20.233], [6.364, 4.18, 22.017], [4.457, 9.458, 13.912], [8.117, 3.854, 23.828], [8.116, 9.105, 23.829], [4.614, 5.294, 22.311], [0.808, 4.068, 14.717], [2.278, 6.524, 15.578], [9.929, 6.253, 19.413], [9.865, 9.428, 22.013], [1.123, 1.412, 23.776], [8.115, 0.043, 22.303], [9.766, 9.749, 19.379], [2.845, 4.382, 19.33], [3.921, 5.992, 16.458], [9.868, 1.453, 21.822], [4.617, 1.412, 23.775], [2.862, 4.181, 22.018], [4.079, 2.783, 19.709], [4.343, 8.006, 16.895], [4.617, 0.042, 22.304], [1.513, 2.814, 19.687], [1.113, 3.852, 23.836], [0.747, 8.022, 19.485], [2.916, 6.498, 18.34], [6.366, 6.704, 21.826], [2.865, 7.958, 23.407], [9.591, 9.434, 17.381], [2.865, 2.705, 23.403], [5.546, 8.801, 15.337], [9.866, 2.707, 23.404], [7.576, 8.184, 14.864], [2.718, 1.127, 19.518], [1.111, 9.105, 23.83], [1.115, 5.292, 22.31], [8.267, 7.825, 17.178], [8.199, 0.007, 20.243], [2.868, 1.458, 21.816], [7.913, 2.807, 20.198], [2.77, 7.626, 19.893], [4.611, 3.852, 23.831], [6.315, 6.169, 19.559], [4.979, 9.405, 18.364], [9.868, 4.177, 22.017], [8.108, 1.415, 23.773], [2.913, 9.425, 18.866], [1.122, 6.664, 23.78], [1.114, 0.044, 22.302], [8.127, 5.581, 20.246], [2.87, 6.708, 21.823], [2.864, 9.432, 22.021], [9.865, 6.704, 21.826], [8.117, 6.664, 23.781], [7.939, 3.291, 16.515], [6.07, 2.256, 19.756], [6.364, 1.454, 21.817], [4.617, 9.101, 23.829], [6.366, 7.956, 23.408], [9.785, 1.32, 18.424], [5.45, 4.291, 16.162], [9.866, 7.96, 23.405], [4.487, 5.384, 20.234], [8.594, 7.93, 19.222], [6.363, 2.706, 23.401], [8.117, 5.294, 22.308], [4.616, 6.661, 23.785], [1.963, 10.183, 15.535], [4.798, 0.38, 19.914], [6.21, 1.944, 17.769], [9.94, 6.642, 17.366], [2.806, 4.258, 17.368], [0.623, 3.304, 16.746], [6.463, 5.238, 14.278], [9.927, 10.437, 11.429], [8.152, 0.85, 16.454], [10.014, 4.275, 18.749], [0.167, 8.707, 14.856], [5.154, 6.698, 14.941], [1.37, 8.207, 16.912], [6.759, 6.604, 17.694], [10.289, 1.065, 15.26], [4.952, 7.896, 19.682], [6.23, 2.486, 11.746], [0.838, 6.524, 13.589], [5.064, 0.997, 13.566], [1.544, 2.64, 13.136], [6.225, 4.216, 18.691], [2.543, 7.371, 12.265], [0.882, 1.159, 10.566]]}, "structure_after_r2SCAN": {"cell_angstrom": [10.5, 10.5, 29.0], "elements": "O Si O Si O O O O O O Si O Si O O O O Si O Si O O O Si O O Si O O O O Si Si Si O O Si O Si O O O O O O O Si Si Si O Si O Si Si O Si O O O O Si O Si Si O O O O O O Si O O Hf O O O O O O O Hf O O Hf O O Hf Hf Hf Hf O O O O O Hf O O O O O Hf O Hf Hf Hf O Hf O Hf Hf O O O Hf O Hf Hf O O O O Hf O O O O O O Hf O O Hf O O Hf O O Hf Hf O O O O O O La Sn Sn La O O O La O O O O La La La O O O", "tags": "100011000101101101011011100110011111000111001110001001111000010000000100112112122211122211122211212112212121122112112112212212222112221121122211111111111111111111111", "positions_angstrom": [[8.7, 1.554, 11.052], [8.499, 0.38, 6.387], [6.005, 5.307, 7.98], [9.253, 5.872, 6.922], [8.719, 9.399, 12.499], [7.216, 3.482, 9.537], [2.183, 1.842, 8.168], [8.112, 10.235, 7.83], [0.698, 2.908, 6.248], [6.347, 9.029, 9.441], [9.8, 2.844, 7.095], [10.416, 6.275, 10.31], [0.989, 2.234, 9.215], [5.594, 0.103, 7.361], [1.047, 3.849, 9.423], [2.99, 1.861, 14.383], [1.512, 9.627, 7.837], [6.356, 7.879, 10.601], [10.091, 1.973, 8.431], [9.288, 7.331, 9.731], [4.786, 4.109, 10.125], [7.318, 10.379, 5.375], [4.176, 10.769, 16.217], [5.079, 3.715, 11.703], [6.452, 8.368, 12.182], [7.854, 5.862, 6.09], [1.434, 7.113, 6.073], [2.213, 1.75, 17.016], [2.82, 8.457, 9.795], [1.994, 0.681, 5.808], [9.397, 4.352, 7.461], [1.195, 5.199, 10.314], [0.333, 10.252, 14.243], [2.829, 0.985, 15.705], [1.181, 4.702, 11.836], [4.919, 7.116, 10.574], [5.011, 2.874, 6.172], [5.503, 6.865, 5.872], [4.252, 7.87, 5.88], [7.799, 7.098, 10.404], [2.609, 5.88, 9.91], [0.745, 0.018, 12.683], [9.069, 6.907, 8.186], [4.816, 9.271, 5.164], [9.821, 8.857, 9.973], [3.766, 2.961, 12.202], [7.318, 2.16, 10.484], [2.5, 8.381, 8.228], [2.096, 2.129, 6.564], [8.59, 2.023, 6.365], [3.264, 7.155, 10.734], [5.71, 4.23, 5.591], [5.738, 3.947, 8.856], [6.201, 4.03, 16.651], [8.229, 6.716, 13.392], [7.784, 8.299, 13.161], [6.54, 9.791, 16.924], [1.685, 7.072, 7.693], [0.053, 6.23, 5.954], [9.991, 10.393, 6.081], [1.025, 9.971, 6.307], [6.516, 0.997, 9.682], [6.66, 10.376, 8.543], [6.28, 5.552, 6.379], [3.852, 8.416, 7.347], [5.303, 1.534, 5.29], [3.381, 3.003, 6.138], [5.571, 2.79, 7.717], [1.128, 8.597, 5.478], [6.129, 0.446, 14.253], [5.718, 0.02, 5.738], [2.946, 6.941, 5.387], [1.085, 5.945, 19.756], [9.541, 2.912, 19.375], [6.143, 9.851, 21.522], [5.734, 4.916, 12.571], [0.741, 0.638, 19.703], [6.141, 4.604, 21.524], [3.94, 9.472, 13.679], [7.894, 4.278, 23.334], [7.893, 9.53, 23.335], [4.391, 5.719, 21.817], [0.567, 4.23, 14.378], [2.146, 6.723, 15.17], [9.702, 6.603, 19.006], [9.642, 9.852, 21.519], [0.9, 1.836, 23.282], [7.892, 0.467, 21.809], [9.552, 10.129, 18.898], [2.66, 4.764, 18.945], [3.745, 6.302, 16.134], [9.645, 1.878, 21.328], [4.394, 1.836, 23.281], [2.64, 4.605, 21.524], [3.919, 3.151, 19.221], [4.118, 8.308, 16.521], [4.394, 0.466, 21.81], [1.308, 3.193, 19.124], [0.89, 4.276, 23.342], [0.535, 8.419, 19.02], [2.7, 6.862, 17.94], [6.142, 7.128, 21.332], [2.642, 8.382, 22.914], [9.363, 9.851, 16.914], [2.642, 3.129, 22.909], [5.274, 9.163, 15.0], [9.643, 3.132, 22.91], [7.439, 8.679, 14.74], [2.524, 1.513, 19.04], [0.888, 9.529, 23.336], [0.892, 5.717, 21.816], [8.073, 8.229, 16.791], [8.039, 0.563, 19.705], [2.645, 1.882, 21.322], [7.676, 3.287, 19.711], [2.552, 8.046, 19.473], [4.388, 4.276, 23.338], [6.08, 6.574, 19.119], [4.781, 9.751, 17.972], [9.646, 4.601, 21.523], [7.885, 1.839, 23.279], [2.713, 9.835, 18.454], [0.898, 7.089, 23.286], [0.891, 0.468, 21.809], [7.889, 5.993, 19.751], [2.647, 7.132, 21.33], [2.641, 9.857, 21.527], [9.642, 7.128, 21.332], [7.894, 7.088, 23.287], [7.463, 4.277, 15.52], [5.909, 2.618, 19.236], [6.141, 1.879, 21.323], [4.394, 9.526, 23.335], [6.143, 8.38, 22.914], [9.509, 1.888, 17.715], [5.07, 4.683, 15.654], [9.643, 8.384, 22.911], [4.291, 5.764, 19.764], [8.39, 8.369, 18.82], [6.14, 3.131, 22.907], [7.894, 5.718, 21.814], [4.393, 7.086, 23.291], [1.647, 10.395, 15.28], [4.654, 0.78, 19.397], [6.25, 2.454, 17.135], [9.688, 7.002, 16.96], [2.674, 4.62, 16.992], [0.519, 3.586, 16.518], [6.574, 5.596, 14.218], [9.917, 10.438, 11.195], [7.837, 1.077, 15.777], [9.771, 4.643, 18.322], [-0.012, 8.691, 14.524], [5.252, 7.012, 14.648], [1.179, 8.415, 16.569], [6.516, 7.034, 17.251], [9.909, 1.052, 14.573], [4.71, 8.268, 19.286], [6.281, 2.529, 11.716], [0.725, 6.45, 13.372], [4.626, 0.699, 12.579], [1.356, 2.672, 12.91], [5.975, 4.65, 18.148], [2.556, 7.191, 12.151], [0.91, 1.339, 10.554]]}, "run_times": ["melt and quench of 2 cells with the learned potential PET-MAD, 64 runs (165 atoms): 2,073 to 5,273 s each on 4 vCPUs (AMD EPYC, Intel Xeon).", "r²SCAN relaxation, 128 runs (165 atoms): 131 to 2,076 s each on 16 vCPUs (AMD EPYC, Intel Xeon).", "HSE06 single point, 4 runs (165 atoms): 405 to 463 s each on 16 vCPUs (AMD EPYC)."]}